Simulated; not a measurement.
{"formula": "Ba4Sb2F", "space_group": "I4/mmm", "property": "relaxed structure and formation energy", "method": {"name": "r²SCAN+rVV10", "program": "dft"}, "notes": ["A learned potential took the relaxation's first steps, and DFT finished it. No distortion of lower symmetry was looked for, except any that an order of spins or orbitals brings, so the crystal may be unstable against one.", "The values with spin–orbit coupling rest on a further run, with no atom moved. All the others leave it out.", "The hull is built from a list of measured and predicted phases of these elements, in the same method. Most of those were relaxed by a learned potential and then loosely by DFT, which in a few left the potential's cell as it was.", "The states at the Fermi level are averaged over about 0.1 eV.", "A label such as Ba1 counts that element's sites, in the structure's order.", "The formation energy is relative to bcc Ba, rhombohedral Sb and F₂ molecules.", "Our list of phases has no other structure of this formula, so none was compared."], "values": {"formation_energy_eV_per_atom": -1.792, "energy_above_hull_meV_per_atom": 75, "cohesive_energy_eV_per_atom": 3.99, "band_gap_eV": 0.0, "states_at_fermi_level_per_eV_per_atom": 0.73, "unenhanced_sommerfeld_coefficient_mJ_per_K2_per_mol_of_atoms": 1.73, "density_g_per_cm3": 5.29, "volume_Å3_per_atom": 36.44, "magnetic_order": "none", "formation_energy_with_spin_orbit_eV_per_atom": -1.792, "band_gap_with_spin_orbit_eV": 0.0, "states_at_fermi_level_with_spin_orbit_per_eV_per_atom": 0.73, "dimensions_of_bonding": 3, "is_polar": false, "nearest_neighbours_Å": {"Ba–F": 2.61, "Ba–Sb": 3.45}, "neighbours": {"Ba1": "2 F at 2.61 Å (180° apart) and 4 Sb at 3.61 Å", "Ba2": "1 F at 3.39 Å and 5 Sb (1 at 3.45 and 4 at 3.80 Å)", "Sb": "9 Ba (1 at 3.45, 4 at 3.61 and 4 at 3.80 Å)", "F": "6 Ba (4 at 2.61 and 2 at 3.39 Å)"}, "shortest_distances_of_other_pairs_Å": {"Ba–Ba": 3.7}, "lowest_mixture_of_other_formulas": [{"formula": "Ba5Sb3", "space_group": "P6_3/mcm", "share_of_atoms": 0.762, "formation_energy_eV_per_atom": -1.262, "structure_is_from": "the Materials Project"}, {"formula": "BaF2", "space_group": "Fm-3m", "share_of_atoms": 0.214, "formation_energy_eV_per_atom": -4.222, "structure_is_from": "the Materials Project"}, {"formula": "Ba", "share_of_atoms": 0.024}], "energy_above_that_mixture_meV_per_atom": 75}, "structure": {"cell": {"a": 5.226, "c": 18.675}, "sites": [["Ba", "4c", 0, 0.5, 0], ["Ba", "4e", 0, 0, 0.1817], ["Sb", "4e", 0, 0, 0.3665], ["F", "2a", 0, 0, 0]], "relaxed_in": "r²SCAN+rVV10", "before_relaxation": {"source": "a calculated one from the Alexandria database", "space_group": "I4/mmm", "cell": {"a": 5.311, "c": 18.903}, "sites": [["Ba", "4c", 0, 0.5, 0], ["Ba", "4e", 0, 0, 0.1828], ["Sb", "4e", 0, 0, 0.3668], ["F", "2a", 0, 0, 0]]}}, "notes_on_the_results": {"notes": ["Weak moments appear on a coarse mesh of k-points, but not on the finest."], "on_the_method": {"known_error": "On compounds with a large volume per atom in our tests, it missed measured formation enthalpies by 0.06 eV per atom and volumes by 1.7% on average. Its competing phases and elements may have used any of our builds. Put on one zero, their energies agreed within 0.13 meV per atom in nine of ten, but about one magnetic run in fifty ended in another state."}}, "run_times": {"relaxation_and_ground_state": ["The learned potential PET-MAD, first guess at the structure, which DFT may not use (7 atoms): 11 s on 4 vCPUs (AMD EPYC).", "r²SCAN+rVV10 single point, 6 runs (7 atoms): from 7 s to 33 s (both of those: 147 k-points, spin-polarised, light settings) on 4 vCPUs, summing to 1.8 min.", "r²SCAN+rVV10 single point, 4 runs (14 atoms, 64 k-points, spin-polarised, light settings): 4 to 5 s each on 16 vCPUs (AMD EPYC), summing to 19 s.", "r²SCAN+rVV10 relaxation, 3 runs (7 atoms, spin-polarised): from 24 s (147 k-points, 5 steps) to 32 s (392 k-points, 4 steps) on 16 vCPUs (Intel Xeon), summing to 81 s.", "r²SCAN+rVV10 single point with band energies (7 atoms, 243 k-points, bands at 87 k-points): 3 s on 16 vCPUs (AMD EPYC).", "r²SCAN+rVV10 single point with density of states (7 atoms, 64 k-points, 512-point k-mesh for the density of states): 23 s on 4 vCPUs (Intel Xeon).", "r²SCAN+rVV10+SOC single point with density of states (7 atoms, 64 k-points, 512-point k-mesh for the density of states): 24 s on 16 vCPUs (Intel Xeon).", "Together these used 43 vCPU-minutes."]}}